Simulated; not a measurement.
{"formula": "NaPtF6", "space_group": "R-3", "property": "optical response and colour of a metal", "method": {"name": "r²SCAN", "program": "dft", "known_error": "In our tests on 21 metals, its reflectance near 633 nm missed the measured one by 4 percentage points in the median, but by 19 to 28 in copper, TiN and AuAl₂, and in an earlier test by 38 in VN."}, "notes": ["The spectrum is that of independent particles, without local fields or spin–orbit coupling. The free electrons' damping isn't calculated, but taken as 0.1 eV. The transitions between bands are smeared by 0.1 eV, and their lifetimes, which would smooth peaks and dips, are left out.", "A reflectance is a flat surface's at normal incidence, and the colour is that of its mirror reflection in daylight. They and ε are means over polarisations. The film is free-standing and has that mean ε, and the sunlight is AM1.5G. The sphere is far smaller than the wavelength, and a value for a range is a mean over photon energy.", "These are the figures of the magnetic order that is given, and can change much with that order. The plasma energy and colour can be far off if the moments are false.", "The lowest plasmon is taken as the first energy at which ε₁ rises through zero with an ε₂ under 2, or under 5 if that zero is sharp. The strongest peak of energy loss can lie far higher.", "The remaining notes are on the crystal's structure and ground state.", "The ground state's two gaps alone don't show whether spin–orbit coupling has inverted the bands.", "Without a U, r²SCAN can turn an insulating oxide or halide with moments into a metal.", "The magnetic orders were compared without spin–orbit coupling, which is strong on Pt, and can change which is lowest.", "r²SCAN can give a metal moments that are too large, or that the real one lacks, and can choose the wrong order."], "caution": "The crystal's structure or ground state is in some doubt; see the notes after the results.", "structure": {"cell": {"a": 5.179, "c": 14.702}, "sites": [["Na", "3a", 0, 0, 0], ["Pt", "3b", 0, 0, 0.5], ["F", "18f", -0.0067, 0.293, 0.5757]], "relaxed_in": "r²SCAN", "starting_structure": "a calculated one, made by putting other elements into a structure from the Materials Project or the Crystallography Open Database and relaxing it with the learned potential PET-OMat"}, "values": {"unscreened_plasma_energy_of_free_electrons_eV": 0.29, "polarisation_of_plasmon_and_onset": "none, as they are those of the mean ε", "lowest_plasmon_eV": 0.56, "interband_onset_eV": null, "width_of_clear_window_above_plasmon_eV": 1.6, "reflectance_percent": {"450 nm": 18, "550 nm": 17, "633 nm": 12, "650 nm": 12}, "permittivity_at_633_nm": {"ε1": 4.3, "ε2": 0.27}, "interband_ε2": {"0.5 eV": 1.8, "0.75 eV": 0.0, "1 eV": 0.0, "1.25 eV": 0.0, "1.5 eV": 0.0, "2 eV": 0.37, "3 eV": 1.5, "5 eV": 0.0}, "colour_CIELAB": {"L*": 47, "a*": -10, "b*": 0, "C*": 10}, "sunlight_absorbed_by_an_opaque_piece_percent": 89, "daylight_through_a_10_nm_film_percent": 81, "width_of_hyperbolic_range_eV": 0.0, "absorption_of_a_small_sphere_in_water_um2_per_um3": {"400 to 700 nm": 11, "700 to 1350 nm": 0.02}, "mean_interband_ε2_from_800_to_2500_nm": 0.1}, "ground_state": {"method": "r²SCAN", "program": "dft", "energy_above_hull_meV_per_atom": 0, "magnetic_order": "ferromagnetic", "kind_of_order_is_decided_in_this_method": false}, "notes_on_the_results": {"notes": ["With the transitions between bands, the lowest plasmon lies at 0.56 eV, where the mean ε₁ rises through zero and ε₂, with the free electrons' part, is 0.55. By axis, the lowest plasmons are: 0.55 eV across c and 0.59 eV along c.", "Up to 8 eV, the mean ε₂ of the transitions between bands has local peaks of 3.6 at 2.5 eV, 0.52 at 4.0 eV, 4.3 at 6.3 eV and 17 at 7.4 eV. It is already over 1 at 0.3 eV, the lowest energy that is looked at, so no onset is given. But it falls under 1 higher up. Counting only energies below 5 eV, it stays there longest from 3.10 eV, and that stretch ends at 5.78 eV. It stays under 1 from the plasmon up to 2.16 eV, which is a clear window of 1.60 eV.", "Between 0.5 and 5 eV, a small sphere of it in water absorbs with its most prominent peak at 2.74 eV, where its cross-section for each volume is 29 μm² per μm³ and ε is 0.19 + 2.5i for the polarisation that absorbs most. The sphere's plasmon needs ε₁ near −3.5 and a small ε₂.", "From 0.3 eV, the lowest energy that is looked at, to 0.39 eV, ε₁ is negative for one polarisation and positive for another. But to count as hyperbolic it has to be larger in size than ε₂ in both, and no such range is 0.05 eV wide. Within that stretch it comes nearest at 0.34 eV, where ε is 1.6 + 7.1i across c and −3.1 + 11i along c.", "The remaining notes are on the crystal's structure and ground state.", "The magnetic order is undecided, since the lowest states are too close to rank with confidence.", "The Pt ions lie on a symmetry axis and, by a rough count from the net moment, may have their d level partly filled. Uniform strains that split it led to no clearly lower state, but no run started from a Jahn–Teller distortion that alternates from ion to ion. So r²SCAN could have missed a gap that needs such a distortion, or an order of the orbitals or charges.", "Spin–orbit coupling takes the ground state's largest spin moment from 0.39 to 0.21 μB."]}, "run_times": {"this_property": ["r²SCAN single point with independent-particle optics (8 atoms, 800 k-points, 76 bands, k·p interpolation between the k-points, spin-polarised): 39 s on 16 vCPUs (Intel Xeon)."]}}